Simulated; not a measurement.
{"fragment": "Al(CH3)3", "formula": "AlC3H9", "face": "IrAl(110)", "about": "Part of a network of reactions for the thermal atomic layer deposition of IrAl on itself. The slab was cut from the crystal at rev-vdW-DF2's lattice (a = 3.006 Å), and is 6.5 Å thick, with its lowest 50% of atoms held and Al and Ir outermost. In rev-vdW-DF2 it had the lowest surface energy, by only 1 to 3%, of 8 endings of 5 low-index faces that aren't polar, each in its smallest cell, at chemical potentials midway between those of the film's equilibria with its two neighbouring solids. In rev-vdW-DF2's tests of this slab with Cl, CO and an adatom, a finer k-mesh than the energies' moved an energy of adsorption by up to 0.04 eV (2.2%), a wider cell (where the site was the same) by 0.02 eV (1.0%), and more held layers by 0.08 eV (4.1%), where the percentages are of those energies' mean size.", "method": "Plane-wave PAW DFT. rev-vdW-DF2 made the structures and vibrations, from starts that learned potentials proposed, and r²SCAN+rVV10, optB88-vdW and RPBE are single points on those structures. optB88-vdW is close kin to rev-vdW-DF2, so their agreement shows little, and RPBE has no dispersion, so it binds large fragments too weakly. A star marks what is adsorbed. Each fragment is alone in its cell on a clean face, where a film that grows is crowded and rough. Energies are electronic, with no zero-point energy unless they say so. The slab is Al32Ir32, with its lowest 32 atoms held, in a cell of 1.02 nm² by 25 Å, with a dipole correction. Its k-mesh is 2×2 shifted for structures and 3×3 for energies, which are extrapolated from a Gaussian smearing of 0.2 eV. Each energy had a search for lower electronic states. rev-vdW-DF2's also tested for a magnet, and the other methods have spin only where it found one. Free molecules and solids were relaxed in rev-vdW-DF2 too, in cells and meshes of their own, and each method has one cutoff for them and the slab. Atoms count as bonded within 1.22 times the sum of their covalent radii plus 0.1 Å, and hollows of different stacking aren't told apart. Wavenumbers are with the slab held still, so by the reduced mass the stretch of a bond to one of its atoms is too low, by up to about half where that atom is much the lighter.", "search": "The learned potential PET-MAD relaxed 112 starts, which were made by bringing the free molecule down onto the face, and as that could put its centre on the slab, 48 more that were docked. It then tried 64 changes to the lowest. Another learned potential relaxed 144 more starts. DFT relaxed 4 of the proposed structures. Its state came from none of those searches' starts, but from a second search or a saddle's descent.", "known_errors": ["Against 9 binding energies of H, O and small molecules on Ru, Rh and Ir, derived from measurements, the mean absolute error was 0.33 eV (29% of the mean size) in rev-vdW-DF2, 0.49 (43%) in r²SCAN+rVV10, 0.33 (29%) in optB88-vdW and 0.29 (25%) in RPBE. In rev-vdW-DF2, all of them were too strong. RPBE's error is mostly that of NH₃ and two alkanes, which it binds too weakly or not at all. In rev-vdW-DF2, 7 differences between them of over 0.2 eV (0.61 on average) were 25% off, and 100% had the right sign. So rev-vdW-DF2 missed our pass mark (0.2 eV and 25%, with differences under 50% off and 85% right in sign). Trends between faces are barely tested. No measured case had a halogen, a precursor or a large ligand, or was on Mo or a compound.", "In all 26 whole reactions that were checked against tabulated enthalpies (of metal halides, carbonyls and RuO₄), all four methods put the way from the gaseous precursor to the film too far uphill, by a mean 1.6 to 1.9 eV a molecule (47% to 57% of the mean size). Their spread doesn't show this error, and how it's shared among the steps is unknown.", "A random 75 early fragments were searched again, about three times as hard and from another seed. In rev-vdW-DF2 that found a state over 0.1 eV lower (3% of a mean formation energy) in 6 of them, by at most 0.8 eV. The larger ones among them had had about 50 to 65 starts on PET-MAD, where later ones have 112."], "first_starts_that_became_something_else_on_PET-MAD": {"Al(CH3)2* + CH3*": 2}, "adsorption_energy_eV": {"reaction": "Al(CH3)3(g) → Al(CH3)3*", "rev-vdW-DF2": -1.81, "r²SCAN+rVV10": -2.07, "optB88-vdW": -1.77, "RPBE": -0.77, "range": "1.30 eV, 81% of their mean size (0.30 eV without RPBE)", "signs": "agree"}, "formation_energy_eV": {"reaction": "Al(solid) + 3 CH4(g) → Al(CH3)3* + 1.5 H2(g)", "rev-vdW-DF2": 0.2, "r²SCAN+rVV10": 0.11, "optB88-vdW": 0.06, "RPBE": 1.33, "range": "1.27 eV, 299% of their mean size (0.14 eV without RPBE)", "signs": "agree"}, "desorption": {"about": "Whole, by detailed balance with an ideal gas, assuming that every collision sticks with no barrier, on 15 sites a nm². It may react sooner. The adsorbate's atoms vibrate harmonically on a rigid slab, with imaginary modes and those under 50 cm⁻¹ raised to that, which understates the entropy of what is loosely bound.", "°C": [200, 300, 400], "rev-vdW-DF2_zero_point_change_on_adsorbing_eV": 0.05, "free_energy_of_adsorption_at_10_Pa_eV": {"rev-vdW-DF2": [-0.47, -0.2, 0.06], "r²SCAN+rVV10": [-0.72, -0.46, -0.19], "optB88-vdW": [-0.42, -0.16, 0.1], "RPBE": [0.57, 0.83, 1.1]}, "log10_rate_constant_per_s": {"rev-vdW-DF2": [-1.0, 2.1, 4.3], "r²SCAN+rVV10": [-3.7, -0.1, 2.4], "optB88-vdW": [-0.5, 2.5, 4.7], "RPBE": [10.0, 11.3, 12.1], "range": [13.7, 11.4, 9.7], "range_without_RPBE": [3.2, 2.6, 2.3]}}, "in_rev-vdW-DF2": {"bonded": "Al to 2 Al and 2 Ir; C to 1 Ir", "bonds_to_the_slab_Å": {"Al1–Ir(s)": [2.52, 2.94], "Al1–Al(s)": [3.07, 3.09], "C6–Ir(s)": [2.2]}, "own_bonds_Å": {"Al1–C2": 1.99, "Al1–C10": 1.99}, "bader_charge_e": 0.43, "bader_charges_e": {"Al1": 2.16, "C2": -0.7, "C6": -0.29, "C10": -0.71}, "work_function_eV": {"clean": 5.22, "with_it": 5.03}, "d_band_centre_of_the_bonded_atoms_when_clean_eV": -1.69, "largest_move_of_a_slab_atom_Å": 0.24, "wavenumbers_cm-1": "55i 45 48 81 122 129 138 149 174 201 215 252 423 547 560 609 637 642 696 728 756 1173 1180 1200 1383 1391 1392 1397 1413 1430 2903 2906 2909 2954 2975 2976 2986 2988 3008", "poses_and_their_eV_above_it_on_the_structures_mesh": [["Al to 2 Al and 2 Ir; C to 1 Ir", 0.0], ["Al to 1 Al and 2 Ir; C to 1 Ir (×2)", 0.23]], "structure_Å": "Al1 0.00 0.00 2.10; C2 1.43 -0.87 3.17; H3 1.90 -1.76 2.74; H4 1.03 -1.15 4.17; H5 2.24 -0.14 3.33; C6 -1.47 -2.17 2.11; H7 -1.96 -1.36 2.68; H8 -0.55 -2.47 2.62; H9 -2.16 -3.02 2.19; C10 -1.30 1.06 3.16; H11 -0.87 2.07 3.33; H12 -2.30 1.23 2.72; H13 -1.45 0.60 4.15; Al(s) -2.02 0.85 -0.05; Al(s) 1.49 -1.63 -0.05; Ir(s) 0.61 0.85 -0.19; Ir(s) -1.17 -1.68 -0.01"}, "doubts": ["Some of these results are doubtful; see the notes after them."], "notes_on_the_results": {"doubts": ["It is 0.23 eV higher in rev-vdW-DF2 in the lowest pose found with no bond past the usual limit.", "In DFT 1 of its 4 starts didn't stay whole, and the lowest of those became Al(CH3)2* + CH3*, so this minimum may be a high and short-lived one, whose energy is no guide to how strongly the face binds it."]}, "run_times": ["a search for a fragment's poses with the learned potential PET-MAD (77 atoms): 707 s on 16 vCPUs (Intel Xeon).", "relaxations with a learned potential, and not DFT (77 atoms): 25 s on one shared H100.", "rev-vdW-DF2 relaxation of a slab, 5 runs (64 to 77 atoms): 18 to 603 s each on 16 vCPUs (AMD EPYC, Intel Xeon).", "rev-vdW-DF2 single point on a slab, with a search for lower electronic states, 3 runs (64 to 77 atoms): 13 to 398 s each on 16 vCPUs (AMD EPYC, Intel Xeon).", "r²SCAN+rVV10 single point on a slab, with a search for lower electronic states, 2 runs (64 to 77 atoms): 79 to 126 s each on 16 vCPUs (AMD EPYC).", "optB88-vdW single point on a slab, with a search for lower electronic states, 2 runs (64 to 77 atoms): 30 to 170 s each on 16 vCPUs (AMD EPYC, Intel Xeon).", "RPBE single point on a slab, with a search for lower electronic states, 2 runs (64 to 77 atoms): 19 to 28 s each on 16 vCPUs (AMD EPYC).", "rev-vdW-DF2 force constants of an adsorbate by finite differences in the DFT code, 3 runs (77 atoms): 667 to 860 s each on 16 vCPUs (Intel Xeon)."]}